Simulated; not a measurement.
{"material": "amorphous Zr₀.₆Al₀.₄O₁.₁N₀.₄₇ on GaN", "family": "amorphous insulators on GaN and silicon carbide", "design": {"channel": "GaN", "host": "Zr", "guest": "Al", "share": 0.4, "nitrogen": 0.3}, "what": "one periodic stack of amorphous Zr₀.₆Al₀.₄O₁.₁N₀.₄₇ and GaN(0001), with two interfaces", "formula": "Al18Ga120Zr27H18N144O54", "method": "Quenched from the melt with the learned potential PET-MAD, and partly relaxed in r²SCAN with the channel's inner planes held. The barriers use this stack's line-up, HSE06 edges for the channel, and dielectric-dependent PBE0 edges for the vibrating glass. The channel is two mirrored halves, whose backs are capped with hydrogen and face each other across a gap.", "check_against_measurements": {"summary": "Barriers for holes were compared with 18 photoemission values from three groups, mostly of simple oxides on GaN. A change of insulator within one group's values was 0.63 eV off, against 1.03 eV for predicting no change, but among the metal oxides alone it was hardly better than predicting no change. Barriers for electrons failed the same check (1.6 eV off, no better than no change), and oxynitrides, the interface's own dipole and the other properties are unchecked.", "properties": {"barrier for holes": {"bar": "missed, with an error in a change of 0.63 eV, where 0.5 was allowed and predicting no change gives 1.03", "least_change_taken_as_resolved": "0.65 eV"}}, "failed": {"barrier for electrons": "an error in a change of 1.63 eV, against a bar of 0.50 and 1.60 for predicting no change"}}, "known_limit": "Against 12 measured cases on GaN and SiC, ten of this method's conduction edges were within about 0.8 eV, as often high as low. MgO's was about 3 eV too low, and that of an oxide of Al and Ti 1.5 eV too high. So a change in the barrier for electrons between insulators was no better than predicting none.", "caveats": ["By our own rule, a cell is partly crystallised if its cations' strongest Bragg peak is over half a perfect crystal's. Glassy ones have 0.15 to 0.4 of it, and some lie between.", "The hybrid's gaps of these glasses can miss those of real films by about 2 eV either way. Silica's is 9.9 eV against a measured 8.9 (Afanas'ev and Stesmans, 2000), and MgO's barriers on GaN are 2.3 eV for holes and 0.1 for electrons, against a measured 1.2 and 2.8 (Supardan and colleagues, 2019)."], "against_photoemission": "This very pair wasn't compared. In the check's ZrO₂ on GaN, the insulator's conduction edge over the channel's valence edge is 0.32 eV below one group's measured value, and the barrier for holes is 0.75 eV above one group's measured value. Nitrogen moves the valence edge, and this design may miss by another amount.", "quench_ps": 13.8, "partly_crystallised": false, "strongest_bragg_peak_of_the_cations": 0.259, "barriers_ev": {"electrons": 0.628, "holes": 0.285}, "r2scan_gap_at_one_k_point_ev": 1.855, "largest_force_left_ev_angstrom": 0.116, "structure_from_learned_potential": {"lattice_angstrom": [[9.567, 5.524, 0.0], [-9.567, 5.524, 0.0], [0.0, 0.0, 45.575]], "sites_fractional": [["Ga", 0.9916, 0.5186, 0.6163], ["Ga", 0.1506, 0.8227, 0.6184], ["Ga", 0.0083, 0.0082, 0.6162], ["Ga", 0.1637, 0.3467, 0.6186], ["Ga", 0.336, 0.6744, 0.6136], ["Ga", 0.3283, 0.1678, 0.6153], ["Ga", 0.5043, 0.5028, 0.6163], ["Ga", 0.6725, 0.8301, 0.6183], ["Ga", 0.5015, 0.0036, 0.613], ["Ga", 0.6622, 0.3315, 0.6123], ["Ga", 0.8438, 0.6668, 0.6146], ["Ga", 0.8348, 0.1725, 0.6171], ["N", 0.1694, 0.671, 0.6011], ["N", 0.3289, 0.9991, 0.6024], ["N", 0.1669, 0.1795, 0.6023], ["N", 0.336, 0.5055, 0.6027], ["N", 0.5078, 0.8369, 0.6019], ["N", 0.4945, 0.3328, 0.601], ["N", 0.6724, 0.6665, 0.6019], ["N", 0.8368, 0.0047, 0.6031], ["N", 0.6685, 0.167, 0.6006], ["N", 0.8226, 0.4935, 0.5981], ["N", 0.0027, 0.8442, 0.6005], ["N", 0.9973, 0.3456, 0.6039], ["Ga", 0.1667, 0.6676, 0.5586], ["Ga", 0.3317, 0.9995, 0.5593], ["Ga", 0.1664, 0.1685, 0.5592], ["Ga", 0.3334, 0.4998, 0.5592], ["Ga", 0.502, 0.8337, 0.5587], ["Ga", 0.499, 0.3333, 0.5584], ["Ga", 0.6677, 0.6667, 0.5591], ["Ga", 0.8338, 0.0002, 0.5597], ["Ga", 0.6678, 0.1669, 0.5581], ["Ga", 0.8325, 0.4993, 0.557], ["Ga", 0.001, 0.8352, 0.5585], ["Ga", 0.9997, 0.3353, 0.56], ["N", 0.0, 0.5, 0.5446], ["N", 0.1667, 0.8333, 0.5446], ["N", 0.0, 0.0, 0.5446], ["N", 0.1667, 0.3333, 0.5446], ["N", 0.3333, 0.6667, 0.5446], ["N", 0.3333, 0.1667, 0.5446], ["N", 0.5, 0.5, 0.5446], ["N", 0.6667, 0.8333, 0.5446], ["N", 0.5, 0.0, 0.5446], ["N", 0.6667, 0.3333, 0.5446], ["N", 0.8333, 0.6667, 0.5446], ["N", 0.8333, 0.1667, 0.5446], ["Ga", 0.0, 0.5, 0.5017], ["Ga", 0.1667, 0.8333, 0.5017], ["Ga", 0.0, 0.0, 0.5017], ["Ga", 0.1667, 0.3333, 0.5017], ["Ga", 0.3333, 0.6667, 0.5017], ["Ga", 0.3333, 0.1667, 0.5017], ["Ga", 0.5, 0.5, 0.5017], ["Ga", 0.6667, 0.8333, 0.5017], ["Ga", 0.5, 0.0, 0.5017], ["Ga", 0.6667, 0.3333, 0.5017], ["Ga", 0.8333, 0.6667, 0.5017], ["Ga", 0.8333, 0.1667, 0.5017], ["N", 0.1667, 0.6667, 0.4876], ["N", 0.3333, 1.0, 0.4876], ["N", 0.1667, 0.1667, 0.4876], ["N", 0.3333, 0.5, 0.4876], ["N", 0.5, 0.8333, 0.4876], ["N", 0.5, 0.3333, 0.4876], ["N", 0.6667, 0.6667, 0.4876], ["N", 0.8333, 1.0, 0.4876], ["N", 0.6667, 0.1667, 0.4876], ["N", 0.8333, 0.5, 0.4876], ["N", 0.0, 0.8333, 0.4876], ["N", 1.0, 0.3333, 0.4876], ["Ga", 0.1667, 0.6667, 0.4447], ["Ga", 0.3333, 1.0, 0.4447], ["Ga", 0.1667, 0.1667, 0.4447], ["Ga", 0.3333, 0.5, 0.4447], ["Ga", 0.5, 0.8333, 0.4447], ["Ga", 0.5, 0.3333, 0.4447], ["Ga", 0.6667, 0.6667, 0.4447], ["Ga", 0.8333, 1.0, 0.4447], ["Ga", 0.6667, 0.1667, 0.4447], ["Ga", 0.8333, 0.5, 0.4447], ["Ga", 0.0, 0.8333, 0.4447], ["Ga", 1.0, 0.3333, 0.4447], ["N", 0.0, 0.5, 0.4306], ["N", 0.1667, 0.8333, 0.4306], ["N", 0.0, 0.0, 0.4306], ["N", 0.1667, 0.3333, 0.4306], ["N", 0.3333, 0.6667, 0.4306], ["N", 0.3333, 0.1667, 0.4306], ["N", 0.5, 0.5, 0.4306], ["N", 0.6667, 0.8333, 0.4306], ["N", 0.5, 0.0, 0.4306], ["N", 0.6667, 0.3333, 0.4306], ["N", 0.8333, 0.6667, 0.4306], ["N", 0.8333, 0.1667, 0.4306], ["Ga", 0.0, 0.5, 0.3877], ["Ga", 0.1667, 0.8333, 0.3877], ["Ga", 0.0, 0.0, 0.3877], ["Ga", 0.1667, 0.3333, 0.3877], ["Ga", 0.3333, 0.6667, 0.3877], ["Ga", 0.3333, 0.1667, 0.3877], ["Ga", 0.5, 0.5, 0.3877], ["Ga", 0.6667, 0.8333, 0.3877], ["Ga", 0.5, 0.0, 0.3877], ["Ga", 0.6667, 0.3333, 0.3877], ["Ga", 0.8333, 0.6667, 0.3877], ["Ga", 0.8333, 0.1667, 0.3877], ["N", 0.1667, 0.6667, 0.3736], ["N", 0.3333, 1.0, 0.3736], ["N", 0.1667, 0.1667, 0.3736], ["N", 0.3333, 0.5, 0.3736], ["N", 0.5, 0.8333, 0.3736], ["N", 0.5, 0.3333, 0.3736], ["N", 0.6667, 0.6667, 0.3736], ["N", 0.8333, 1.0, 0.3736], ["N", 0.6667, 0.1667, 0.3736], ["N", 0.8333, 0.5, 0.3736], ["N", 0.0, 0.8333, 0.3736], ["N", 1.0, 0.3333, 0.3736], ["H", 0.3333, 1.0, 0.3513], ["H", 0.1667, 0.1667, 0.3513], ["H", 0.3333, 0.5, 0.3513], ["H", 0.5, 0.8333, 0.3513], ["H", 0.6667, 0.6667, 0.3513], ["H", 0.6667, 0.1667, 0.3513], ["H", 0.8333, 0.5, 0.3513], ["H", 0.0, 0.8333, 0.3513], ["H", 1.0, 0.3333, 0.3513], ["Ga", 0.0018, 0.5003, 0.0003], ["Ga", 0.169, 0.8372, 0.9994], ["Ga", 0.0018, 0.9989, 0.003], ["Ga", 0.1689, 0.3419, 0.9961], ["Ga", 0.3379, 0.6748, 0.9961], ["Ga", 0.3298, 0.1706, 0.0005], ["Ga", 0.5034, 0.4972, 0.002], ["Ga", 0.6653, 0.8281, 0.9997], ["Ga", 0.5057, 0.0025, 0.0006], ["Ga", 0.666, 0.3242, 0.0021], ["Ga", 0.8359, 0.6635, 0.0043], ["Ga", 0.836, 0.1602, 0.003], ["N", 0.1695, 0.6686, 0.0121], ["N", 0.3367, 0.0044, 0.0134], ["N", 0.1637, 0.1732, 0.0143], ["N", 0.3359, 0.5066, 0.0123], ["N", 0.5013, 0.8333, 0.0135], ["N", 0.501, 0.3277, 0.0152], ["N", 0.6687, 0.6656, 0.0155], ["N", 0.832, 0.9915, 0.0155], ["N", 0.6698, 0.1622, 0.0159], ["N", 0.8337, 0.4937, 0.0153], ["N", 0.0036, 0.8323, 0.015], ["N", 0.002, 0.3338, 0.0131], ["Ga", 0.168, 0.6673, 0.0561], ["Ga", 0.3341, 0.0011, 0.0566], ["Ga", 0.1667, 0.1687, 0.057], ["Ga", 0.3329, 0.5012, 0.0559], ["Ga", 0.4998, 0.8327, 0.0566], ["Ga", 0.4999, 0.3322, 0.0576], ["Ga", 0.6665, 0.667, 0.0578], ["Ga", 0.8326, 0.9981, 0.0578], ["Ga", 0.6666, 0.1657, 0.058], ["Ga", 0.8335, 0.4984, 0.0578], ["Ga", 0.0013, 0.8336, 0.0578], ["Ga", 0.0014, 0.3337, 0.0566], ["N", 0.0, 0.5, 0.071], ["N", 0.1667, 0.8333, 0.071], ["N", 0.0, 0.0, 0.071], ["N", 0.1667, 0.3333, 0.071], ["N", 0.3333, 0.6667, 0.071], ["N", 0.3333, 0.1667, 0.071], ["N", 0.5, 0.5, 0.071], ["N", 0.6667, 0.8333, 0.071], ["N", 0.5, 0.0, 0.071], ["N", 0.6667, 0.3333, 0.071], ["N", 0.8333, 0.6667, 0.071], ["N", 0.8333, 0.1667, 0.071], ["Ga", 0.0, 0.5, 0.114], ["Ga", 0.1667, 0.8333, 0.114], ["Ga", 0.0, 0.0, 0.114], ["Ga", 0.1667, 0.3333, 0.114], ["Ga", 0.3333, 0.6667, 0.114], ["Ga", 0.3333, 0.1667, 0.114], ["Ga", 0.5, 0.5, 0.114], ["Ga", 0.6667, 0.8333, 0.114], ["Ga", 0.5, 0.0, 0.114], ["Ga", 0.6667, 0.3333, 0.114], ["Ga", 0.8333, 0.6667, 0.114], ["Ga", 0.8333, 0.1667, 0.114], ["N", 0.1667, 0.6667, 0.128], ["N", 0.3333, 1.0, 0.128], ["N", 0.1667, 0.1667, 0.128], ["N", 0.3333, 0.5, 0.128], ["N", 0.5, 0.8333, 0.128], ["N", 0.5, 0.3333, 0.128], ["N", 0.6667, 0.6667, 0.128], ["N", 0.8333, 1.0, 0.128], ["N", 0.6667, 0.1667, 0.128], ["N", 0.8333, 0.5, 0.128], ["N", 0.0, 0.8333, 0.128], ["N", 1.0, 0.3333, 0.128], ["Ga", 0.1667, 0.6667, 0.171], ["Ga", 0.3333, 1.0, 0.171], ["Ga", 0.1667, 0.1667, 0.171], ["Ga", 0.3333, 0.5, 0.171], ["Ga", 0.5, 0.8333, 0.171], ["Ga", 0.5, 0.3333, 0.171], ["Ga", 0.6667, 0.6667, 0.171], ["Ga", 0.8333, 1.0, 0.171], ["Ga", 0.6667, 0.1667, 0.171], ["Ga", 0.8333, 0.5, 0.171], ["Ga", 0.0, 0.8333, 0.171], ["Ga", 1.0, 0.3333, 0.171], ["N", 0.0, 0.5, 0.185], ["N", 0.1667, 0.8333, 0.185], ["N", 0.0, 0.0, 0.185], ["N", 0.1667, 0.3333, 0.185], ["N", 0.3333, 0.6667, 0.185], ["N", 0.3333, 0.1667, 0.185], ["N", 0.5, 0.5, 0.185], ["N", 0.6667, 0.8333, 0.185], ["N", 0.5, 0.0, 0.185], ["N", 0.6667, 0.3333, 0.185], ["N", 0.8333, 0.6667, 0.185], ["N", 0.8333, 0.1667, 0.185], ["Ga", 0.0, 0.5, 0.2279], ["Ga", 0.1667, 0.8333, 0.2279], ["Ga", 0.0, 0.0, 0.2279], ["Ga", 0.1667, 0.3333, 0.2279], ["Ga", 0.3333, 0.6667, 0.2279], ["Ga", 0.3333, 0.1667, 0.2279], ["Ga", 0.5, 0.5, 0.2279], ["Ga", 0.6667, 0.8333, 0.2279], ["Ga", 0.5, 0.0, 0.2279], ["Ga", 0.6667, 0.3333, 0.2279], ["Ga", 0.8333, 0.6667, 0.2279], ["Ga", 0.8333, 0.1667, 0.2279], ["N", 0.1667, 0.6667, 0.242], ["N", 0.3333, 1.0, 0.242], ["N", 0.1667, 0.1667, 0.242], ["N", 0.3333, 0.5, 0.242], ["N", 0.5, 0.8333, 0.242], ["N", 0.5, 0.3333, 0.242], ["N", 0.6667, 0.6667, 0.242], ["N", 0.8333, 1.0, 0.242], ["N", 0.6667, 0.1667, 0.242], ["N", 0.8333, 0.5, 0.242], ["N", 0.0, 0.8333, 0.242], ["N", 1.0, 0.3333, 0.242], ["H", 0.3333, 1.0, 0.2644], ["H", 0.1667, 0.1667, 0.2644], ["H", 0.3333, 0.5, 0.2644], ["H", 0.5, 0.8333, 0.2644], ["H", 0.6667, 0.6667, 0.2644], ["H", 0.6667, 0.1667, 0.2644], ["H", 0.8333, 0.5, 0.2644], ["H", 0.0, 0.8333, 0.2644], ["H", 1.0, 0.3333, 0.2644], ["O", 0.3872, 0.3557, 0.7628], ["O", 0.3438, 0.7045, 0.6557], ["Zr", 0.6041, 0.652, 0.8695], ["O", 0.1009, 0.8707, 0.9005], ["N", 0.7159, 0.1294, 0.779], ["Zr", 0.4062, 0.5259, 0.7448], ["Al", 0.6828, 0.5526, 0.7751], ["O", 0.5018, 0.8564, 0.7814], ["N", 0.5425, 0.2858, 0.7059], ["O", 0.9656, 0.3854, 0.7507], ["Zr", 0.6784, 0.6273, 0.9397], ["N", 0.4575, 0.5646, 0.8371], ["O", 0.195, 0.8773, 0.9596], ["N", 0.8492, 0.4406, 0.8615], ["Zr", 0.0845, 0.776, 0.7982], ["Zr", 0.164, 0.0268, 0.9321], ["Al", 0.4108, 0.1489, 0.8934], ["Al", 0.7121, 0.4453, 0.7101], ["O", 0.82, 0.1152, 0.9636], ["O", 0.6345, 0.3063, 0.6529], ["O", 0.7684, 0.6021, 0.6915], ["O", 0.7911, 0.7928, 0.9087], ["O", 0.3281, 0.2513, 0.8364], ["O", 0.2864, 0.1941, 0.9617], ["O", 0.1662, 0.7075, 0.7678], ["N", 0.192, 0.0744, 0.7137], ["Al", 0.9481, 0.6653, 0.6812], ["N", 0.204, 0.6373, 0.8317], ["Zr", 0.3489, 0.3756, 0.9374], ["N", 0.2367, 0.5433, 0.7189], ["Zr", 0.0374, 0.4629, 0.8533], ["N", 0.6286, 0.4432, 0.8074], ["Zr", 0.1585, 0.2178, 0.6849], ["O", 0.4949, 0.5916, 0.9129], ["Al", 0.1473, 0.9666, 0.6788], ["N", 0.1646, 0.3823, 0.6611], ["Zr", 0.3484, 0.5416, 0.6783], ["O", 0.7056, 0.3044, 0.962], ["O", 0.5113, 0.0057, 0.6551], ["Zr", 0.0146, 0.3863, 0.7077], ["O", 0.3588, 0.0551, 0.9256], ["Al", 0.2591, 0.0678, 0.8346], ["O", 0.1432, 0.61, 0.8929], ["Zr", 0.3956, 0.6843, 0.8153], ["Al", 0.6462, 0.6581, 0.679], ["Al", 0.7032, 0.1533, 0.9431], ["N", 0.7925, 0.7227, 0.8514], ["O", 0.2777, 0.9685, 0.8069], ["N", 0.4869, 0.1455, 0.7632], ["O", 0.0293, 0.8199, 0.7031], ["Zr", 0.9557, 0.8718, 0.8744], ["N", 0.1858, 0.3954, 0.9538], ["O", 0.3354, 0.3675, 0.7072], ["Zr", 0.6871, 0.2424, 0.7481], ["Zr", 0.5823, 0.0078, 0.8708], ["O", 0.9637, 0.5565, 0.8057], ["O", 0.3431, 0.0295, 0.8638], ["O", 0.8057, 0.3516, 0.704], ["O", 0.833, 0.6282, 0.9643], ["Al", 0.8496, 0.9963, 0.6647], ["O", 0.3603, 0.8642, 0.707], ["N", 0.7111, 0.8214, 0.6592], ["O", 0.8672, 0.2825, 0.9194], ["O", 0.3251, 0.1886, 0.6572], ["Al", 0.6992, 0.3859, 0.8846], ["Zr", 0.0807, 0.4512, 0.9247], ["Al", 0.3534, 0.9065, 0.9418], ["Zr", 0.8252, 0.1367, 0.8165], ["O", 0.4315, 0.8647, 0.8419], ["N", 0.0282, 0.0224, 0.6599], ["N", 0.3043, 0.2338, 0.9012], ["N", 0.0117, 0.324, 0.8174], ["O", 0.5786, 0.8178, 0.8793], ["N", 0.9924, 0.0693, 0.9019], ["Zr", 0.6947, 0.9531, 0.7584], ["Zr", 0.0817, 0.4797, 0.7862], ["O", 0.5271, 0.0145, 0.9592], ["O", 0.033, 0.5892, 0.7], ["N", 0.8238, 0.1481, 0.6595], ["N", 0.0795, 0.3407, 0.884], ["O", 0.8529, 0.7016, 0.79], ["Zr", 0.3793, 0.2134, 0.7353], ["Zr", 0.8029, 0.5561, 0.8315], ["O", 0.5902, 0.442, 0.8663], ["N", 0.8128, 0.9658, 0.7955], ["O", 0.2948, 0.5509, 0.7804], ["O", 0.7412, 0.4896, 0.9168], ["Al", 0.8221, 0.4739, 0.9485], ["N", 0.968, 0.6507, 0.6429], ["Zr", 0.8417, 0.9688, 0.9368], ["O", 0.3971, 0.8677, 0.9042], ["Al", 0.4862, 0.4114, 0.8312], ["O", 0.061, 0.9149, 0.7694], ["O", 0.3525, 0.7356, 0.9548], ["O", 0.5914, 0.2023, 0.8919], ["Al", 0.493, 0.3251, 0.669], ["O", 0.0125, 0.2072, 0.7116], ["O", 0.7999, 0.097, 0.8626], ["Al", 0.032, 0.9375, 0.7312], ["Zr", 0.2364, 0.7881, 0.8665], ["O", 0.6763, 0.0815, 0.7213], ["O", 0.9901, 0.5063, 0.9579], ["O", 0.9977, 0.9793, 0.9617], ["Al", 0.8824, 0.8675, 0.7784], ["O", 0.6244, 0.1159, 0.8316], ["N", 0.5196, 0.4738, 0.9621], ["O", 0.5271, 0.6437, 0.7076], ["O", 0.5959, 0.6449, 0.7651], ["Al", 0.363, 0.8636, 0.6692], ["Zr", 0.2028, 0.7045, 0.7248], ["Zr", 0.5158, 0.7867, 0.9243], ["O", 0.859, 0.9058, 0.7403], ["Al", 0.9055, 0.1824, 0.8932], ["O", 0.0689, 0.7871, 0.8442], ["Zr", 0.4922, 0.0277, 0.7969], ["Zr", 0.6699, 0.1631, 0.6794], ["N", 0.5092, 0.4988, 0.6583], ["Zr", 0.1683, 0.2246, 0.8705], ["O", 0.728, 0.4645, 0.7482], ["O", 0.0912, 0.0396, 0.8466], ["O", 0.6868, 0.0172, 0.9158], ["O", 0.2221, 0.8865, 0.6582], ["N", 0.6602, 0.7999, 0.9575]]}, "structure_after_r2scan": {"lattice_angstrom": [[9.567, 5.524, 0.0], [-9.567, 5.524, 0.0], [0.0, 0.0, 45.575]], "sites_fractional": [["Ga", 0.9903, 0.5176, 0.6165], ["Ga", 0.1495, 0.8224, 0.6179], ["Ga", 0.0061, 0.0068, 0.616], ["Ga", 0.1629, 0.3455, 0.6179], ["Ga", 0.3346, 0.6734, 0.6134], ["Ga", 0.3268, 0.1669, 0.6152], ["Ga", 0.5025, 0.5022, 0.6163], ["Ga", 0.6714, 0.8293, 0.6184], ["Ga", 0.4997, 0.0021, 0.613], ["Ga", 0.6606, 0.3303, 0.6125], ["Ga", 0.8423, 0.6651, 0.6147], ["Ga", 0.8328, 0.1703, 0.6168], ["N", 0.1677, 0.6701, 0.6011], ["N", 0.328, 0.9988, 0.6022], ["N", 0.1655, 0.1778, 0.602], ["N", 0.3351, 0.5054, 0.6023], ["N", 0.5066, 0.8361, 0.6019], ["N", 0.4935, 0.3322, 0.601], ["N", 0.6716, 0.6658, 0.602], ["N", 0.8351, 0.0031, 0.6028], ["N", 0.6665, 0.1659, 0.6007], ["N", 0.8212, 0.492, 0.5981], ["N", 0.0011, 0.8427, 0.6004], ["N", 0.9959, 0.3443, 0.6037], ["Ga", 0.1665, 0.6675, 0.5585], ["Ga", 0.3318, 0.9996, 0.5593], ["Ga", 0.1662, 0.1683, 0.5591], ["Ga", 0.3334, 0.4999, 0.5591], ["Ga", 0.5021, 0.8338, 0.5588], ["Ga", 0.499, 0.3334, 0.5585], ["Ga", 0.6678, 0.6667, 0.5593], ["Ga", 0.8336, 1.0, 0.5596], ["Ga", 0.6676, 0.1668, 0.5582], ["Ga", 0.8323, 0.4991, 0.5571], ["Ga", 0.0008, 0.8351, 0.5584], ["Ga", 0.9994, 0.3353, 0.56], ["N", 0.0, 0.5, 0.5446], ["N", 0.1667, 0.8333, 0.5446], ["N", 0.0, 0.0, 0.5446], ["N", 0.1667, 0.3333, 0.5446], ["N", 0.3333, 0.6667, 0.5446], ["N", 0.3333, 0.1667, 0.5446], ["N", 0.5, 0.5, 0.5446], ["N", 0.6667, 0.8333, 0.5446], ["N", 0.5, 0.0, 0.5446], ["N", 0.6667, 0.3333, 0.5446], ["N", 0.8333, 0.6667, 0.5446], ["N", 0.8333, 0.1667, 0.5446], ["Ga", 0.0, 0.5, 0.5017], ["Ga", 0.1667, 0.8333, 0.5017], ["Ga", 0.0, 0.0, 0.5017], ["Ga", 0.1667, 0.3333, 0.5017], ["Ga", 0.3333, 0.6667, 0.5017], ["Ga", 0.3333, 0.1667, 0.5017], ["Ga", 0.5, 0.5, 0.5017], ["Ga", 0.6667, 0.8333, 0.5017], ["Ga", 0.5, 0.0, 0.5017], ["Ga", 0.6667, 0.3333, 0.5017], ["Ga", 0.8333, 0.6667, 0.5017], ["Ga", 0.8333, 0.1667, 0.5017], ["N", 0.1667, 0.6667, 0.4876], ["N", 0.3333, 1.0, 0.4876], ["N", 0.1667, 0.1667, 0.4876], ["N", 0.3333, 0.5, 0.4876], ["N", 0.5, 0.8333, 0.4876], ["N", 0.5, 0.3333, 0.4876], ["N", 0.6667, 0.6667, 0.4876], ["N", 0.8333, 1.0, 0.4876], ["N", 0.6667, 0.1667, 0.4876], ["N", 0.8333, 0.5, 0.4876], ["N", 0.0, 0.8333, 0.4876], ["N", 1.0, 0.3333, 0.4876], ["Ga", 0.1667, 0.6667, 0.4447], ["Ga", 0.3333, 1.0, 0.4447], ["Ga", 0.1667, 0.1667, 0.4447], ["Ga", 0.3333, 0.5, 0.4447], ["Ga", 0.5, 0.8333, 0.4447], ["Ga", 0.5, 0.3333, 0.4447], ["Ga", 0.6667, 0.6667, 0.4447], ["Ga", 0.8333, 1.0, 0.4447], ["Ga", 0.6667, 0.1667, 0.4447], ["Ga", 0.8333, 0.5, 0.4447], ["Ga", 0.0, 0.8333, 0.4447], ["Ga", 1.0, 0.3333, 0.4447], ["N", 0.0, 0.5, 0.4306], ["N", 0.1667, 0.8333, 0.4306], ["N", 0.0, 0.0, 0.4306], ["N", 0.1667, 0.3333, 0.4306], ["N", 0.3333, 0.6667, 0.4306], ["N", 0.3333, 0.1667, 0.4306], ["N", 0.5, 0.5, 0.4306], ["N", 0.6667, 0.8333, 0.4306], ["N", 0.5, 0.0, 0.4306], ["N", 0.6667, 0.3333, 0.4306], ["N", 0.8333, 0.6667, 0.4306], ["N", 0.8333, 0.1667, 0.4306], ["Ga", 0.0, 0.5, 0.3877], ["Ga", 0.1667, 0.8333, 0.3877], ["Ga", 0.0, 0.0, 0.3877], ["Ga", 0.1667, 0.3333, 0.3877], ["Ga", 0.3333, 0.6667, 0.3877], ["Ga", 0.3333, 0.1667, 0.3877], ["Ga", 0.5, 0.5, 0.3877], ["Ga", 0.6667, 0.8333, 0.3877], ["Ga", 0.5, 0.0, 0.3877], ["Ga", 0.6667, 0.3333, 0.3877], ["Ga", 0.8333, 0.6667, 0.3877], ["Ga", 0.8333, 0.1667, 0.3877], ["N", 0.1667, 0.6667, 0.3736], ["N", 0.3333, 1.0, 0.3736], ["N", 0.1667, 0.1667, 0.3736], ["N", 0.3333, 0.5, 0.3736], ["N", 0.5, 0.8333, 0.3736], ["N", 0.5, 0.3333, 0.3736], ["N", 0.6667, 0.6667, 0.3736], ["N", 0.8333, 1.0, 0.3736], ["N", 0.6667, 0.1667, 0.3736], ["N", 0.8333, 0.5, 0.3736], ["N", 0.0, 0.8333, 0.3736], ["N", 1.0, 0.3333, 0.3736], ["H", 0.3333, 1.0, 0.3513], ["H", 0.1667, 0.1667, 0.3513], ["H", 0.3333, 0.5, 0.3513], ["H", 0.5, 0.8333, 0.3513], ["H", 0.6667, 0.6667, 0.3513], ["H", 0.6667, 0.1667, 0.3513], ["H", 0.8333, 0.5, 0.3513], ["H", 0.0, 0.8333, 0.3513], ["H", 1.0, 0.3333, 0.3513], ["Ga", 0.0016, 0.4991, 1.0], ["Ga", 0.1693, 0.8358, 0.9993], ["Ga", 0.0021, 0.9981, 0.0027], ["Ga", 0.1692, 0.341, 0.9957], ["Ga", 0.3378, 0.6733, 0.9959], ["Ga", 0.3299, 0.1693, 0.0004], ["Ga", 0.5035, 0.4955, 0.0015], ["Ga", 0.665, 0.8267, 0.9991], ["Ga", 0.5061, 0.0013, 0.0003], ["Ga", 0.6657, 0.3231, 0.0021], ["Ga", 0.8359, 0.6623, 0.0039], ["Ga", 0.8365, 0.1594, 0.0028], ["N", 0.1694, 0.6673, 0.0122], ["N", 0.3374, 0.0035, 0.0134], ["N", 0.164, 0.172, 0.0143], ["N", 0.3364, 0.5052, 0.0123], ["N", 0.5012, 0.8323, 0.0135], ["N", 0.501, 0.3263, 0.0152], ["N", 0.669, 0.6643, 0.0153], ["N", 0.8323, 0.9905, 0.0154], ["N", 0.6701, 0.1612, 0.0158], ["N", 0.8338, 0.4926, 0.0153], ["N", 0.0038, 0.8312, 0.0149], ["N", 0.0025, 0.3333, 0.0131], ["Ga", 0.168, 0.6671, 0.0561], ["Ga", 0.3344, 0.0011, 0.0565], ["Ga", 0.1666, 0.1688, 0.0569], ["Ga", 0.333, 0.5012, 0.0557], ["Ga", 0.4999, 0.8326, 0.0564], ["Ga", 0.4999, 0.3322, 0.0575], ["Ga", 0.6665, 0.6669, 0.0575], ["Ga", 0.8325, 0.9978, 0.0576], ["Ga", 0.6665, 0.1655, 0.0578], ["Ga", 0.8335, 0.4984, 0.0577], ["Ga", 0.0012, 0.8334, 0.0576], ["Ga", 0.0015, 0.3337, 0.0565], ["N", 0.0, 0.5, 0.071], ["N", 0.1667, 0.8333, 0.071], ["N", 0.0, 0.0, 0.071], ["N", 0.1667, 0.3333, 0.071], ["N", 0.3333, 0.6667, 0.071], ["N", 0.3333, 0.1667, 0.071], ["N", 0.5, 0.5, 0.071], ["N", 0.6667, 0.8333, 0.071], ["N", 0.5, 0.0, 0.071], ["N", 0.6667, 0.3333, 0.071], ["N", 0.8333, 0.6667, 0.071], ["N", 0.8333, 0.1667, 0.071], ["Ga", 0.0, 0.5, 0.114], ["Ga", 0.1667, 0.8333, 0.114], ["Ga", 0.0, 0.0, 0.114], ["Ga", 0.1667, 0.3333, 0.114], ["Ga", 0.3333, 0.6667, 0.114], ["Ga", 0.3333, 0.1667, 0.114], ["Ga", 0.5, 0.5, 0.114], ["Ga", 0.6667, 0.8333, 0.114], ["Ga", 0.5, 0.0, 0.114], ["Ga", 0.6667, 0.3333, 0.114], ["Ga", 0.8333, 0.6667, 0.114], ["Ga", 0.8333, 0.1667, 0.114], ["N", 0.1667, 0.6667, 0.128], ["N", 0.3333, 1.0, 0.128], ["N", 0.1667, 0.1667, 0.128], ["N", 0.3333, 0.5, 0.128], ["N", 0.5, 0.8333, 0.128], ["N", 0.5, 0.3333, 0.128], ["N", 0.6667, 0.6667, 0.128], ["N", 0.8333, 1.0, 0.128], ["N", 0.6667, 0.1667, 0.128], ["N", 0.8333, 0.5, 0.128], ["N", 0.0, 0.8333, 0.128], ["N", 1.0, 0.3333, 0.128], ["Ga", 0.1667, 0.6667, 0.171], ["Ga", 0.3333, 1.0, 0.171], ["Ga", 0.1667, 0.1667, 0.171], ["Ga", 0.3333, 0.5, 0.171], ["Ga", 0.5, 0.8333, 0.171], ["Ga", 0.5, 0.3333, 0.171], ["Ga", 0.6667, 0.6667, 0.171], ["Ga", 0.8333, 1.0, 0.171], ["Ga", 0.6667, 0.1667, 0.171], ["Ga", 0.8333, 0.5, 0.171], ["Ga", 0.0, 0.8333, 0.171], ["Ga", 1.0, 0.3333, 0.171], ["N", 0.0, 0.5, 0.185], ["N", 0.1667, 0.8333, 0.185], ["N", 0.0, 0.0, 0.185], ["N", 0.1667, 0.3333, 0.185], ["N", 0.3333, 0.6667, 0.185], ["N", 0.3333, 0.1667, 0.185], ["N", 0.5, 0.5, 0.185], ["N", 0.6667, 0.8333, 0.185], ["N", 0.5, 0.0, 0.185], ["N", 0.6667, 0.3333, 0.185], ["N", 0.8333, 0.6667, 0.185], ["N", 0.8333, 0.1667, 0.185], ["Ga", 0.0, 0.5, 0.2279], ["Ga", 0.1667, 0.8333, 0.2279], ["Ga", 0.0, 0.0, 0.2279], ["Ga", 0.1667, 0.3333, 0.2279], ["Ga", 0.3333, 0.6667, 0.2279], ["Ga", 0.3333, 0.1667, 0.2279], ["Ga", 0.5, 0.5, 0.2279], ["Ga", 0.6667, 0.8333, 0.2279], ["Ga", 0.5, 0.0, 0.2279], ["Ga", 0.6667, 0.3333, 0.2279], ["Ga", 0.8333, 0.6667, 0.2279], ["Ga", 0.8333, 0.1667, 0.2279], ["N", 0.1667, 0.6667, 0.242], ["N", 0.3333, 1.0, 0.242], ["N", 0.1667, 0.1667, 0.242], ["N", 0.3333, 0.5, 0.242], ["N", 0.5, 0.8333, 0.242], ["N", 0.5, 0.3333, 0.242], ["N", 0.6667, 0.6667, 0.242], ["N", 0.8333, 1.0, 0.242], ["N", 0.6667, 0.1667, 0.242], ["N", 0.8333, 0.5, 0.242], ["N", 0.0, 0.8333, 0.242], ["N", 1.0, 0.3333, 0.242], ["H", 0.3333, 1.0, 0.2644], ["H", 0.1667, 0.1667, 0.2644], ["H", 0.3333, 0.5, 0.2644], ["H", 0.5, 0.8333, 0.2644], ["H", 0.6667, 0.6667, 0.2644], ["H", 0.6667, 0.1667, 0.2644], ["H", 0.8333, 0.5, 0.2644], ["H", 0.0, 0.8333, 0.2644], ["H", 1.0, 0.3333, 0.2644], ["O", 0.3838, 0.354, 0.763], ["O", 0.3394, 0.702, 0.6553], ["Zr", 0.5972, 0.6459, 0.8693], ["O", 0.0967, 0.8658, 0.9008], ["N", 0.7054, 0.1213, 0.7784], ["Zr", 0.4001, 0.5224, 0.7449], ["Al", 0.6737, 0.5461, 0.7753], ["O", 0.4913, 0.8484, 0.7805], ["N", 0.5347, 0.2841, 0.7059], ["O", 0.9567, 0.3764, 0.7515], ["Zr", 0.6758, 0.6227, 0.9394], ["N", 0.4502, 0.5586, 0.8372], ["O", 0.1954, 0.8735, 0.9597], ["N", 0.8425, 0.4355, 0.8612], ["Zr", 0.0764, 0.772, 0.7978], ["Zr", 0.1618, 0.0193, 0.9322], ["Al", 0.4054, 0.1436, 0.8931], ["Al", 0.7056, 0.4408, 0.7107], ["O", 0.8208, 0.1144, 0.9636], ["O", 0.6306, 0.3028, 0.6529], ["O", 0.761, 0.5966, 0.6917], ["O", 0.7883, 0.7883, 0.909], ["O", 0.3227, 0.2442, 0.8373], ["O", 0.286, 0.1895, 0.9618], ["O", 0.1577, 0.7028, 0.7679], ["N", 0.1857, 0.0695, 0.7133], ["Al", 0.9401, 0.6594, 0.6814], ["N", 0.195, 0.6295, 0.8317], ["Zr", 0.3466, 0.3689, 0.9375], ["N", 0.2289, 0.5406, 0.7185], ["Zr", 0.0293, 0.4539, 0.8533], ["N", 0.6219, 0.4386, 0.8079], ["Zr", 0.1567, 0.2153, 0.6838], ["O", 0.4915, 0.5876, 0.913], ["Al", 0.1385, 0.9597, 0.6788], ["N", 0.1656, 0.3791, 0.6598], ["Zr", 0.3421, 0.5387, 0.6784], ["O", 0.7035, 0.3016, 0.9621], ["O", 0.5058, 0.0019, 0.6549], ["Zr", 0.0072, 0.3809, 0.7088], ["O", 0.3572, 0.051, 0.9254], ["Al", 0.2523, 0.0607, 0.835], ["O", 0.1388, 0.6035, 0.8928], ["Zr", 0.3877, 0.677, 0.8152], ["Al", 0.6408, 0.656, 0.6793], ["Al", 0.7039, 0.152, 0.9432], ["N", 0.7864, 0.7179, 0.8511], ["O", 0.2694, 0.9624, 0.8069], ["N", 0.4775, 0.1379, 0.7624], ["O", 0.0217, 0.8147, 0.703], ["Zr", 0.9508, 0.8652, 0.8742], ["N", 0.1847, 0.3911, 0.9537], ["O", 0.3276, 0.3654, 0.7075], ["Zr", 0.6788, 0.2355, 0.7477], ["Zr", 0.5755, 0.0043, 0.87], ["O", 0.9561, 0.5524, 0.8053], ["O", 0.3369, 0.0218, 0.8639], ["O", 0.7986, 0.3461, 0.7045], ["O", 0.8307, 0.625, 0.9641], ["Al", 0.8465, 0.9944, 0.6656], ["O", 0.351, 0.8605, 0.7068], ["N", 0.7084, 0.8195, 0.6593], ["O", 0.8619, 0.2809, 0.9194], ["O", 0.3223, 0.1903, 0.6566], ["Al", 0.6935, 0.381, 0.8845], ["Zr", 0.0779, 0.4464, 0.9246], ["Al", 0.3538, 0.9038, 0.9416], ["Zr", 0.817, 0.1314, 0.816], ["O", 0.4246, 0.8569, 0.8418], ["N", 0.0236, 0.0184, 0.6595], ["N", 0.2972, 0.2256, 0.9015], ["N", 0.0031, 0.3194, 0.8173], ["O", 0.5763, 0.8145, 0.8793], ["N", 0.9856, 0.0631, 0.9013], ["Zr", 0.6858, 0.9458, 0.7582], ["Zr", 0.0736, 0.4749, 0.7863], ["O", 0.5283, 0.0121, 0.9589], ["O", 0.0234, 0.5825, 0.7003], ["N", 0.8185, 0.1441, 0.6589], ["N", 0.0713, 0.333, 0.8843], ["O", 0.8449, 0.6958, 0.7897], ["Zr", 0.3722, 0.2104, 0.7352], ["Zr", 0.7966, 0.551, 0.8313], ["O", 0.583, 0.4369, 0.8668], ["N", 0.8035, 0.9598, 0.7953], ["O", 0.2862, 0.5449, 0.7805], ["O", 0.7384, 0.4847, 0.9167], ["Al", 0.8199, 0.4701, 0.9482], ["N", 0.9647, 0.6483, 0.6431], ["Zr", 0.8414, 0.9661, 0.9368], ["O", 0.3955, 0.8633, 0.9042], ["Al", 0.479, 0.4051, 0.8317], ["O", 0.0521, 0.9095, 0.7692], ["O", 0.3535, 0.7343, 0.9549], ["O", 0.5857, 0.197, 0.891], ["Al", 0.4899, 0.3242, 0.6689], ["O", 0.0056, 0.2022, 0.7097], ["O", 0.7922, 0.0966, 0.8621], ["Al", 0.0247, 0.9336, 0.7311], ["Zr", 0.2301, 0.7805, 0.8662], ["O", 0.6662, 0.0744, 0.7206], ["O", 0.9873, 0.5016, 0.958], ["O", 0.9967, 0.9763, 0.9618], ["Al", 0.873, 0.8611, 0.7781], ["O", 0.6145, 0.1084, 0.8308], ["N", 0.5187, 0.4677, 0.9619], ["O", 0.5205, 0.6407, 0.7077], ["O", 0.5892, 0.6403, 0.7652], ["Al", 0.3571, 0.8603, 0.669], ["Zr", 0.1938, 0.7019, 0.7246], ["Zr", 0.5158, 0.785, 0.9237], ["O", 0.8508, 0.9005, 0.7401], ["Al", 0.894, 0.1741, 0.8935], ["O", 0.0639, 0.7826, 0.8444], ["Zr", 0.4823, 0.0194, 0.796], ["Zr", 0.6659, 0.1585, 0.679], ["N", 0.505, 0.4979, 0.6583], ["Zr", 0.1593, 0.216, 0.8711], ["O", 0.7199, 0.4579, 0.7487], ["O", 0.0846, 0.0329, 0.8465], ["O", 0.6917, 0.0192, 0.9153], ["O", 0.2181, 0.8857, 0.6577], ["N", 0.6598, 0.7968, 0.9574]]}, "definitions": "The barrier for holes is the channel's valence edge less the insulator's, and that for electrons is the insulator's conduction edge less the channel's. By our own rule, the glass's valence edge passes over one filled level for every 20 anions, which in oxides usually puts it 0.2 to 0.7 eV under the highest, and with nitrogen can put it further. Its conduction edge passes over up to as many empty levels that are spread over fewer than ten atoms.", "run_times": ["r²SCAN and HSE06 on the channel's crystal (4 atoms): 11 s on 16 vCPUs (Intel Xeon).", "melt, quench and vibrations of the glass with PET-MAD, 6 runs (110 atoms): 2,442 to 2,514 s each on 4 vCPUs (AMD EPYC).", "r²SCAN relaxation of the glass in the DFT code, 6 runs (110 atoms): 165 to 437 s each on 16 vCPUs (AMD EPYC).", "levels of the glass in the DFT code, once with HSE06 and twice with dielectric-dependent PBE0, 6 runs (110 atoms): 210 to 384 s each on 16 vCPUs (AMD EPYC, Intel Xeon).", "melt and quench of the insulator on the channel with PET-MAD, 10 runs (291 atoms): 692 to 2,044 s each on 16 vCPUs (AMD EPYC, Intel Xeon).", "r²SCAN relaxation of the stack in the DFT code, 10 runs (381 atoms): 351 to 694 s each on 16 vCPUs (AMD EPYC, Intel Xeon)."]}